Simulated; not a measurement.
{"formula": "Ba(AsF6)2", "space_group": "P1", "property": "piezoelectric response", "method": {"name": "r²SCAN+rVV10, from the Berry phases and stresses of strained cells, the Born charges and the vibrations at Γ, at 0 K, with the response to a field in r²SCAN", "program": "dft", "known_error": "In our tests of r²SCAN on three crystals like wurtzite, d₃₃ was 2 to 20% from the measured one, and a soft crystal's coefficients, or those whose electrons' and atoms' parts largely cancel, can be much further off."}, "notes": ["The coefficients are the independent ones of one domain, in Voigt's notation, with x along a and y in the plane of a and b. e is for a held strain, and d for a free crystal. Both change sign in the inverted crystal.", "The remaining notes are on the crystal's structure and ground state.", "The gap of a halide in r²SCAN+rVV10 is typically 25 to 35% too narrow, by our tests."], "caution": "Some of these results are doubtful; see the notes after them.", "structure": {"cell": {"a": 4.907, "b": 5.307, "c": 9.508, "alpha": 89.7, "beta": 104.37, "gamma": 117.48}, "sites": [["Ba", "1a", 0, 0, 0], ["As", "1a", 0.2495, 0.5433, 0.7354], ["As", "1a", 0.3627, 0.6747, 0.2629], ["F", "1a", 0.0426, 0.512, 0.0935], ["F", "1a", 0.3313, 0.8524, 0.8504], ["F", "1a", 0.1953, 0.2412, 0.6461], ["F", "1a", 0.1375, 0.4071, 0.348], ["F", "1a", 0.1862, 0.8836, 0.2862], ["F", "1a", 0.6294, 0.7476, 0.7139], ["F", "1a", 0.4489, 0.4612, 0.9035], ["F", "1a", 0.562, -0.0669, 0.1511], ["F", "1a", 0.5146, 0.4653, 0.2059], ["F", "1a", 0.676, 0.8453, 0.4116], ["F", "1a", 1.0668, 0.6446, 0.5895], ["F", "1a", 0.9018, 0.3549, 0.7907]], "relaxed_in": "r²SCAN+rVV10", "starting_structure": "a guess, made by putting other elements into another crystal's structure, and relaxing or resizing it with learned potentials"}, "values": {"largest_longitudinal_e_C_per_m2": 0.13, "largest_longitudinal_d_pC_per_N": null, "largest_shear_d_pC_per_N": null, "size_of_hydrostatic_d_pC_per_N": 1.2, "largest_longitudinal_g_mV_m_per_N": null, "largest_thickness_coupling_k2_percent": 0.9, "largest_shear_thickness_coupling_k2_percent": null, "largest_clamped_film_e31f_C_per_m2": 0.14, "largest_harvesting_figure_GPa": 0.44, "e_C_per_m2": {"e11": 0.02, "e12": -0.01, "e13": 0.04, "e14": -0.01, "e15": -0.05, "e16": -0.07, "e21": -0.06, "e22": 0.13, "e23": 0.0, "e24": 0.01, "e25": -0.02, "e26": 0.0, "e31": -0.02, "e32": 0.01, "e33": -0.03, "e34": 0.0, "e35": 0.03, "e36": 0.0}, "d_pC_per_N": null}, "ground_state": {"method": "r²SCAN+rVV10", "program": "dft", "energy_above_hull_meV_per_atom": 0, "magnetic_order": "none"}, "notes_on_the_results": {"notes": ["Elastic constants, with the atoms free and no field: C₁₁ = 36.0, C₁₂ = 15.5, C₁₃ = 10.8, C₂₂ = 40.9, C₂₃ = 8.7, C₃₃ = 32.1, C₄₄ = 5.1, C₅₅ = 5.9 and C₆₆ = 9.0 GPa, among others.", "The longitudinal e is largest in size along (x, y, z) = (0.00, 1.00, 0.08), at +0.13 C/m². Of that, −0.07 comes from the electrons with the atoms held, and +0.20 from the atoms' shifts, to which the vibration at 85 cm⁻¹ (70% F and 22% Ba, by kinetic energy) gives +0.16.", "A plate's most nearly longitudinal thickness vibration has a coupling k² of up to 0.9%, with the plate's normal along (x, y, z) = (−0.02, 0.99, 0.16). Along it, the static permittivity with the cell held is 4.9, and the stiffness against stretching is 40 GPa. A shear thickness vibration's k² is too unsure to count as a result, since a small error in the forces would change it by more than a quarter.", "In a film that its substrate holds in the plane, the transverse coefficient e₃₁,f, which is the charge on its faces for a stretch in the plane, is up to 0.14 C/m² in size, with the film's normal along (x, y, z) = (−0.88, 0.40, 0.26). With that normal, e₃₁,f is +0.14 C/m² for a stretch along (x, y, z) = (0.47, 0.85, 0.25), against 0.00 for one across that. Of the +0.14, −0.05 comes from the electrons with the atoms held, and +0.19 from the atoms' shifts, to which the vibration at 50 cm⁻¹ (58% F, 28% As and 15% Ba, by kinetic energy) gives +0.15. The harvesting figure e₃₁,f²/ε is up to 0.44 GPa, with the normal along (x, y, z) = (−0.87, 0.40, 0.28), where the film's relative permittivity is 4.9.", "The strain coefficients d are too unsure to count one by one, since together they would change by more than a quarter with C₁₁, C₂₂, … C₆₆ each 1 GPa stiffer and the vibrations stiffer by their likely error. Most of that change comes from the vibrations, the lowest of which is at 42 cm⁻¹. So stiffened, the largest longitudinal d would be 4.5 pC/N, a plate's largest voltage coefficient g would be 112 mV m/N and the largest shear coefficient would be 9.7 pC/N. The hydrostatic coefficient, which is the polarisation that an equal pressure on all sides gives, is less sensitive, and is 1.2 pC/N in size.", "Those oversensitive figures came out as follows: the shear k² 2.2%, the largest longitudinal d 7.8 pC/N, a plate's largest g 188.4 mV m/N and the largest shear coefficient 17.7 pC/N.", "The remaining notes are on the crystal's structure and ground state.", "The crystal's relaxation moved far from the starting structure."]}, "run_times": {"this_property": ["r²SCAN+rVV10 finite-difference Γ-point phonons with their ground state (15 atoms, 60 k-points): 5.1 min on 16 vCPUs (Intel Xeon).", "r²SCAN DFPT permittivity and Born charges with their ground state (15 atoms, 60 k-points, further k-points of its own for the field's response): 21 s on 16 vCPUs (Intel Xeon).", "r²SCAN+rVV10 single point with Berry-phase polarisation, 13 runs (15 atoms, 75 k-points): 6 to 15 s each on 16 vCPUs, summing to 2.1 min.", "Together these used 2.0 vCPU-hours."]}}